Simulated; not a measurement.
{"formula": "AgCuSe", "space_group": "Cmcm", "property": "lattice thermal conductivity", "of": {"temperature_K": 600}, "method": {"name": "the phonons' Boltzmann equation with three-phonon, four-phonon and isotope scattering, and wave-like tunnelling between branches, on forces from r²SCAN", "program": "The DFT code, phono3py 4.13 and FourPhonon 1.3, with our own scripts for the force constants", "known_error": "In our tests near 300 K, some in PBEsol, crystals that were too anharmonic for this method or had imaginary modes came out at 0.3 to 4 times the measured value."}, "notes": ["The crystal is taken as perfectly ordered, and any mixing of its elements on one kind of site, as in a solid solution, would usually lower the conductivity, and greatly if their masses differ widely.", "Wavevectors q are in the reciprocal axes of the conventional cell. After ≡ comes the shortest equivalent one.", "The remaining notes are on the crystal's structure and ground state.", "r²SCAN puts Cu's and Ag's filled d levels too high, so such a compound's gap is typically 0.6 to 1.1 eV too narrow, and can close."], "caution": "Some of these results are doubtful; see the notes after them.", "values": {"conductivity_W_per_m_K": null}, "structure": {"cell": {"a": 4.073, "b": 7.248, "c": 8.142}, "sites": [["Ag", "4a", 0, 0, 0], ["Cu", "4c", 0, 0.455, 0.25], ["Se", "4c", 0, 0.7855, 0.25]], "relaxed_in": "r²SCAN", "starting_structure": "a calculated one from the Open Quantum Materials Database"}, "ground_state": {"method": "r²SCAN", "program": "dft", "energy_above_hull_meV_per_atom": 42, "magnetic_order": "none"}, "notes_on_the_results": {"notes": ["The conductivity isn't settled, since in displacements as large as thermal motion's at 600 K the cubic forces are 41.3% of the harmonic ones, and we trust force constants of the lattice at rest only up to 30%. The fitted force constants give no imaginary phonon.", "Its phonons' widths are on average 55.9% of their frequencies, counting none as over 100%, where we trust this perturbation theory only up to 8%. Without four-phonon scattering, whose calculated rates are unsure once they are so high, the mean width would be 32.1%. The solution itself came to 0.35 W/(m K), as a mean over directions. That and the figures below may be far off, and count as no values. In our tests, crystals that were too anharmonic mostly came out at 0.4 to 0.9 times their measured conductivities, but CuI at 4 times. The force constants were fitted to the forces in 156 randomly displaced supercells, without the long-range forces of Born charges, for which the crystal's gap in r²SCAN is too narrow.", "By direction, the solution came to 0.30 W/(m K) along a, 0.38 along b and 0.37 along c.", "The heat capacity is 2.05 MJ/(m³ K). In displacements as large as classical thermal motion's, the cubic forces are 41% of the harmonic ones. The strongest bonds set that figure, which says little of a loosely held atom. Over all the modes, most of which carry little heat, the phonons' widths are on average 55.9% of their frequencies, and would be 32.1% without four-phonon scattering. Four-phonon collisions make 51% of the scattering of those that carry the heat.", "Half of the heat is carried by phonons below 98 cm⁻¹, and nine tenths below 184, in a spectrum that reaches 251. Half is carried by free paths of over 0.29 nm, in modes that hold 8.1% of the heat capacity. Half is carried by phonons that are faster than 1.7 km/s, and half by those that live longer than 0.16 ps. These medians follow whichever modes still carry the heat, so more scattering can raise them.", "By frequency, in steps of 25 cm⁻¹ from zero, the shares of the heat are 24, 10, 7, 9, 15, 13, 7, 8 and 2%, with 3% above 225. By branch, counted from the lowest at each wavevector, the first 6 carry 11, 13, 7, 2, 2 and 2%, and the other 12 together 64%.", "These are the 8 modes with the largest shares of the heat on this mesh of 1,890 wavevectors, each with its number of equivalent wavevectors, its frequency, speed and lifetime, and their joint share: branch 2 at q = (0, 1/9, 0), ×2, 8 cm⁻¹, 1.5 km/s, 14 ps, 1.5%; branch 3 at q = (0, 1/9, 1/7), ×4, 21 cm⁻¹, 3.0 km/s, 1.4 ps, 1.2%; branch 2 at q = (1/15, 0, 0), ×2, 8 cm⁻¹, 1.5 km/s, 9.4 ps, 1.2%; branch 2 at q = (0, 1/9, 1/7), ×4, 14 cm⁻¹, 1.8 km/s, 3.3 ps, 1.1%; branch 2 at q = (1/15, 1/9, 1/7), ×8, 15 cm⁻¹, 1.7 km/s, 2.0 ps, 1.0%; branch 3 at q = (0, 0, 1/7), ×2, 14 cm⁻¹, 2.2 km/s, 3.1 ps, 0.9%; branch 1 at q = (1/15, 0, 1/7), ×4, 10 cm⁻¹, 1.3 km/s, 5.1 ps, 0.8%; branch 2 at q = (0, 2/9, 1/7), ×4, 18 cm⁻¹, 2.0 km/s, 2.8 ps, 0.8%. The modes nearest Γ also stand for the longer waves that the mesh misses, so their shares, and those of the lowest frequencies, depend on the mesh. The four-phonon rates are sampled at random, so the lifetime and share of a mode that is scattered mostly that way can be far off.", "It would be 46% higher without four-phonon scattering, the same with one isotope of each element, and the same by relaxation times, which treat every collision as resisting the flow. Tunnelling between modes gives 65% of it, or 0.23 W/(m K), which is left out of the shares of the heat above. In grains of 100 nm, whose walls scatter every phonon, it is 0.35 W/(m K), or 100% as much. That includes 0.23 W/(m K) of tunnelling, which was calculated again with the walls' scattering added to the modes' widths. Of the heat in those grains, tunnelling aside, half is carried below 100 cm⁻¹ and nine tenths below 185, and the lowest three branches carry 30%. With tunnelling, the conductivity within such a grain is 0.30 W/(m K) along a, 0.38 along b and 0.36 along c. Tunnelling isn't calculated again for the mean values without four-phonon scattering and with one isotope of each element, but is held at 0.23 W/(m K).", "By the fitted force constants, the lowest optical mode at Γ is 26 cm⁻¹, moving the atoms mostly along b, with 93% of its kinetic energy on Ag; and the lowest mode of the waves that double the cell, at the zone-boundary point q = (1, 0, 0) ≡ (0, 1, 0), is 17 cm⁻¹, with 88% of its kinetic energy on Ag. Under 40 cm⁻¹ the fit can be off by tens of cm⁻¹, and can hide a weak instability. A mode can be low because its atoms are heavy, so these shares needn't show which atom is held most loosely.", "At 600 K its phonons are strongly damped. Heat then also shifts their frequencies, which is left out, and can change the value by a third or more.", "A separate calculation of its harmonic spectrum, by frozen waves, found no imaginary mode at its own wavevectors.", "The remaining notes are on the crystal's structure and ground state.", "Another structure of this formula, one from Alexandria in space group C2/m, lies 34 meV per atom below the crystal."]}, "run_times": {"this_property": ["Drawing of randomly displaced supercells: 1 s on 4 vCPUs (AMD EPYC).", "r²SCAN single point, 158 runs: from 16 s (18 atoms, 54 k-points) to 1.9 min (30 atoms, 80 k-points) on 16 vCPUs (Intel Xeon), summing to 92 min.", "r²SCAN single point, 2 runs (18 atoms, 36 k-points): 22 to 34 s each on 4 vCPUs (Intel Xeon).", "phono3py and FourPhonon, phonon Boltzmann transport with three-phonon scattering and randomly sampled four-phonon processes, after a fit of force constants to given forces (6 atoms, 1,890 three-phonon q-points): 3.4 min on 16 vCPUs (AMD EPYC).", "Together these used 26 vCPU-hours."]}}